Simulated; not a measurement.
{"formula": "TiCoBi", "space_group": "F-43m", "property": "lattice thermal conductivity", "of": {"temperature_K": 300}, "method": {"name": "the phonons' Boltzmann equation with three-phonon, four-phonon and isotope scattering, and wave-like tunnelling between branches, on forces from r²SCAN", "program": "The DFT code, phono3py 4.13 and FourPhonon 1.3, with our own scripts for the force constants", "known_error": "In our test of r²SCAN near 300 K on 44 crystals that are bonded in three dimensions, it lay typically 13% above single crystals' measured values and 50% above polycrystals', and one in ten was off by a factor of 2."}, "notes": ["The conductivity is a mean over directions, for the perfect lattice as it is at 0 K, whether or not that survives to this temperature.", "The force constants were fitted to the forces in 78 randomly displaced supercells, with Born charges found by perturbation theory with r²SCAN.", "The strongest bonds set the cubic forces' share, which says little of a loosely held atom.", "The carriers' medians are weighted by the heat that each mode carries, and that of the free path needn't be the product of the other two. These medians follow whichever modes still carry the heat, so more scattering can raise them.", "Branches are counted from the lowest at each wavevector.", "The phonons' mesh has 4,913 wavevectors, and a listed mode's share of the heat is that of all its equivalent wavevectors together. The modes nearest Γ also stand for the longer waves that the mesh misses, so their shares, and those of the lowest frequencies, depend on the mesh.", "The grains' walls are taken to scatter every phonon.", "The crystal is taken as perfectly ordered, and any mixing of its elements on one kind of site, as in a solid solution, would usually lower the conductivity, and greatly if their masses differ widely.", "Wavevectors q are in the reciprocal axes of the conventional cell.", "The vibrations are calculated without spin–orbit coupling, which can shift them with such heavy atoms.", "The remaining notes are on the crystal's structure and ground state.", "r²SCAN puts the magnetic metals Cr, Fe and Co too low in energy beside many of their compounds, so one that has been made can seem unstable, most of all where that element is among its competing phases."], "caution": "The crystal's structure or ground state is in some doubt; see the notes after the results.", "structure": {"cell": {"a": 5.987}, "sites": [["Ti", "4a", 0, 0, 0], ["Co", "4c", 0.25, 0.25, 0.25], ["Bi", "4b", 0.5, 0.5, 0.5]], "relaxed_in": "r²SCAN", "starting_structure": "a calculated one, made by putting other elements into a structure from the Materials Project or the Crystallography Open Database and relaxing it with the learned potential PET-OMat"}, "values": {"conductivity_W_per_m_K": 24, "isotopically_pure_conductivity_W_per_m_K": 24, "conductivity_in_100_nm_grains_W_per_m_K": 12, "frequency_below_which_heat_is_carried_in_100_nm_grains_cm-1": {"50%": 79, "90%": 210}, "percent_of_heat_by_the_lowest_three_branches_in_100_nm_grains": 86, "lattice_thermal_diffusivity_mm2_per_s": 11, "isochoric_heat_capacity_MJ_per_m3_K": 2.16, "heat_carriers": {"median_free_path_nm": 89, "median_speed_km_per_s": 2.2, "median_lifetime_ps": 38, "percent_of_heat_capacity_that_carries_half_the_heat": 3.8}, "frequency_below_which_heat_is_carried_cm-1": {"50%": 72, "90%": 111}, "percent_of_heat_by_frequency_cm-1": {"0 to 50": 20, "50 to 75": 36, "75 to 100": 29, "100 to 125": 7, "125 to 150": 0, "150 to 175": 0, "175 to 200": 0, "200 to 225": 4, "over 225": 4}, "percent_of_heat_by_branch": {"1": 27, "2": 33, "3": 33, "4": 1, "5": 1, "6": 2, "7 to 9": 3}, "modes_that_carry_the_most_heat": [{"branch": 3, "at": "q = (1/17, 1/17, 1/17)", "equivalent_wavevectors": 8, "frequency_cm-1": 26, "speed_km_per_s": 4.6, "lifetime_ps": 180, "percent_of_heat": 3.7}, {"branch": 3, "at": "q = (3/17, 3/17, 1/17)", "equivalent_wavevectors": 24, "frequency_cm-1": 64, "speed_km_per_s": 4.0, "lifetime_ps": 85, "percent_of_heat": 2.6}, {"branch": 3, "at": "q = (3/17, 1/17, 1/17)", "equivalent_wavevectors": 24, "frequency_cm-1": 52, "speed_km_per_s": 4.6, "lifetime_ps": 50, "percent_of_heat": 2.2}, {"branch": 3, "at": "q = (4/17, 2/17, 0)", "equivalent_wavevectors": 24, "frequency_cm-1": 68, "speed_km_per_s": 4.2, "lifetime_ps": 61, "percent_of_heat": 2.1}, {"branch": 3, "at": "q = (4/17, 2/17, 2/17)", "equivalent_wavevectors": 24, "frequency_cm-1": 72, "speed_km_per_s": 4.0, "lifetime_ps": 58, "percent_of_heat": 1.7}, {"branch": 3, "at": "q = (5/17, 3/17, 1/17)", "equivalent_wavevectors": 48, "frequency_cm-1": 85, "speed_km_per_s": 3.6, "lifetime_ps": 34, "percent_of_heat": 1.7}, {"branch": 3, "at": "q = (2/17, 2/17, 0)", "equivalent_wavevectors": 12, "frequency_cm-1": 43, "speed_km_per_s": 4.4, "lifetime_ps": 70, "percent_of_heat": 1.6}, {"branch": 3, "at": "q = (5/17, 1/17, 1/17)", "equivalent_wavevectors": 24, "frequency_cm-1": 80, "speed_km_per_s": 4.1, "lifetime_ps": 40, "percent_of_heat": 1.3}], "heat_capacity_weighted_anharmonic_linewidth_percent_of_frequency": 0.39, "cubic_forces_at_classical_thermal_displacements_percent_of_harmonic": 14, "four_phonon_percent_of_heat_carrying_phonons_scattering": 12, "tunnelling_percent_of_conductivity": 0}, "ground_state": {"method": "r²SCAN", "program": "dft", "energy_above_hull_meV_per_atom": 1, "magnetic_order": "none"}, "notes_on_the_results": {"notes": ["The conductivity would be 15% higher without four-phonon scattering, and 5% lower in the relaxation-time approximation.", "Our own correction for the longest sound waves, which phono3py's mesh samples poorly, gives 4% of the conductivity.", "By the fitted force constants, the lowest optical mode at Γ is 205 cm⁻¹, with 45% of its kinetic energy on Ti, 33% on Bi and 23% on Co; and the lowest mode of the waves that double the cell, at X, is 68 cm⁻¹, moving the atoms mostly across the wavevector, with 75% of its kinetic energy on Bi, 14% on Co and 11% on Ti. A mode can be low because its atoms are heavy, so these shares needn't show which atom is held most loosely.", "A separate calculation of its harmonic spectrum, by frozen waves, found no imaginary mode at its own wavevectors.", "The remaining notes are on the crystal's structure and ground state.", "Spin–orbit coupling narrows the gap in r²SCAN little, if at all. In our tests on such compounds of Pb, Bi or Po, that gap was typically 20 to 30% narrower than HSE06's, which may itself be too wide."]}, "run_times": {"this_property": ["Drawing of randomly displaced supercells: 1 s on 4 vCPUs (AMD EPYC).", "r²SCAN single point, 76 runs: from 11 s (18 atoms, 18 k-points) to 43 s (30 atoms, 16 k-points) on 4 vCPUs (AMD EPYC), summing to 32 min.", "r²SCAN single point, 6 runs (30 atoms): from 13 s (18 k-points) to 32 s (48 k-points) on 16 vCPUs (AMD EPYC), summing to 2.3 min.", "r²SCAN DFPT permittivity and Born charges with their ground state (3 atoms, 7×7×7 k-mesh, further k-points of its own for the field's response): 7 s on 4 vCPUs (AMD EPYC).", "phono3py and FourPhonon, phonon Boltzmann transport with three-phonon scattering and randomly sampled four-phonon processes, after a fit of force constants to given forces (3 atoms, 4,913 three-phonon q-points): 92 s on 16 vCPUs (AMD EPYC).", "Together these used 3.1 vCPU-hours."]}}